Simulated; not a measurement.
{"formula": "MgS", "space_group": "R3m", "property": "phonon spectrum", "method": {"name": "harmonic phonons by finite displacements in r²SCAN", "program": "The DFT code for the forces and phonopy 4.13 for the dynamical matrices, with our own scripts for the force constants, their interpolation and the sums", "known_error": "In our tests of r²SCAN on insulators without moments, the highest optical frequency at Γ, without any longitudinal shift, was typically 1.3% from the measured one (91 crystals) and the entropy at 298 K 1.2% (62), with nine in ten within about 6 and 4%, but one soft polar mode was 30% too low. Those tests had phonopy's usual interpolation, and not this one, which hasn't been tested against measurement. It's least sure for the softest sound waves, which it can make too stiff or too soft, and so for the displacements, above all in layers, chains or molecules."}, "notes": ["The force constants are from frozen waves at 4 distinct wavevectors, on a superlattice that is at least 8 Å across.", "The LO–TO splitting is from Born charges and ε∞ found by perturbation theory with r²SCAN.", "The optical frequencies at Γ are without the shift of the longitudinal modes.", "On a superlattice under 10 Å across the displacements may be off by 5% or more, since it has few of the long waves on which they rest.", "The sums over the modes are given whether or not the crystal survives to each temperature, and leave out anharmonicity and thermal expansion.", "An instability between the calculated wavevectors could be missed, as could a weak one to a uniform strain.", "The Debye temperature is that of a Debye spectrum with the same mean frequency, and can lie far from the usual one, which rests on the sound waves.", "Wavevectors q are in the reciprocal axes of the conventional cell.", "The remaining notes are on the crystal's structure and ground state.", "The gap in r²SCAN is typically 20 to 30% too narrow, by our tests."], "structure": {"cell": {"a": 4.021, "c": 77.766}, "sites": [["Mg", "3a", 0, 0, 0], ["Mg", "3a", 0, 0, 0.0832], ["Mg", "3a", 0, 0, 0.1664], ["Mg", "3a", 0, 0, 0.2496], ["Mg", "3a", 0, 0, 0.6248], ["Mg", "3a", 0, 0, 0.7083], ["Mg", "3a", 0, 0, 0.7915], ["Mg", "3a", 0, 0, 0.8747], ["S", "3a", 0, 0, 0.0316], ["S", "3a", 0, 0, 0.1148], ["S", "3a", 0, 0, 0.198], ["S", "3a", 0, 0, 0.2812], ["S", "3a", 0, 0, 0.6564], ["S", "3a", 0, 0, 0.7398], ["S", "3a", 0, 0, 0.823], ["S", "3a", 0, 0, 0.9062]], "relaxed_in": "r²SCAN", "starting_structure": "a guess, made by putting other elements into another crystal's structure, and relaxing or resizing it with learned potentials"}, "values": {"has_imaginary_modes": false, "highest_frequency_cm-1": 435, "optical_frequencies_at_gamma_cm-1": [38, 38, 38, 38, 68, 68, 68, 68, 85, 85, 86, 86, 87, 88, 91, 91, 168, 168, 236, 239, 278, 325, 332, 332, 334, 334, 334, 334, 334, 335, 335, 336, 336, 338, 338, 339, 339, 339, 339, 362, 364, 397, 397, 419, 421], "highest_longitudinal_frequency_at_gamma_cm-1": 435, "frequencies_at_zone_boundary_cm-1": {"q = (0, 0, 3/2)": [19, 19, 20, 20, 44, 44, 54, 54, 54, 54, 78, 78, 79, 79, 89, 89, 90, 90, 128, 129, 204, 205, 264, 266, 332, 332, 334, 334, 334, 334, 335, 335, 336, 336, 338, 338, 339, 339, 339, 339, 343, 345, 381, 382, 410, 411, 425, 427], "q = (0, 1/2, 1)": [86, 96, 97, 97, 106, 115, 115, 116, 123, 124, 128, 128, 132, 141, 158, 164, 244, 249, 264, 274, 276, 278, 285, 288, 325, 326, 327, 328, 330, 330, 330, 330, 331, 331, 333, 333, 333, 334, 334, 335, 337, 341, 344, 346, 351, 354, 356, 356], "q = (1/2, 0, 1/2)": [89, 90, 99, 106, 106, 107, 110, 118, 122, 123, 130, 131, 138, 139, 150, 168, 240, 259, 263, 263, 280, 283, 284, 286, 325, 326, 328, 328, 329, 329, 330, 330, 331, 331, 333, 333, 334, 334, 335, 335, 338, 340, 344, 347, 352, 353, 356, 356]}, "dispersion_cm-1": {"(ζ, 0, 0)": {"ζ = 0": [0, 0, 0, 38, 38, 38, 38, 68, 68, 68, 68, 85, 85, 86, 86, 87, 87, 91, 91, 168, 168, 236, 239, 278, 325, 333, 333, 334, 334, 334, 334, 334, 335, 335, 336, 336, 338, 338, 339, 339, 339, 362, 364, 397, 397, 419, 421, 435], "ζ = 3/4*": [66, 67, 70, 77, 84, 86, 86, 97, 105, 105, 115, 116, 126, 147, 153, 163, 170, 176, 184, 197, 215, 224, 249, 259, 322, 325, 326, 329, 330, 331, 332, 333, 333, 333, 335, 335, 336, 337, 338, 338, 341, 342, 359, 374, 389, 399, 404, 407], "ζ = 3/2": [86, 96, 97, 97, 106, 115, 115, 116, 123, 124, 128, 128, 132, 141, 158, 164, 244, 249, 264, 274, 276, 278, 285, 288, 325, 326, 327, 328, 330, 330, 330, 330, 331, 331, 333, 333, 333, 334, 334, 335, 337, 341, 344, 346, 351, 354, 356, 356]}, "(ζ, ζ, 0)": {"ζ = 0": [0, 0, 0, 38, 38, 38, 38, 68, 68, 68, 68, 85, 85, 86, 86, 87, 87, 91, 91, 168, 168, 236, 239, 278, 325, 333, 333, 334, 334, 334, 334, 334, 335, 335, 336, 336, 338, 338, 339, 339, 339, 362, 364, 397, 397, 419, 421, 435], "ζ = 1/3*": [96, 96, 108, 110, 124, 126, 138, 139, 159, 167, 176, 186, 186, 195, 202, 206, 246, 246, 254, 255, 263, 264, 269, 270, 312, 312, 314, 314, 314, 314, 315, 315, 329, 330, 332, 332, 333, 333, 333, 334, 343, 344, 346, 346, 348, 351, 354, 356], "ζ = 1/2": [86, 96, 97, 97, 106, 115, 115, 116, 123, 124, 128, 128, 132, 141, 158, 164, 244, 249, 264, 274, 276, 278, 285, 288, 325, 326, 327, 328, 330, 330, 330, 330, 331, 331, 333, 333, 333, 334, 334, 335, 337, 341, 344, 346, 351, 354, 356, 356]}, "(0, 0, ζ)": {"ζ = 0": [0, 0, 0, 38, 38, 38, 38, 68, 68, 68, 68, 85, 85, 86, 86, 87, 88, 91, 91, 168, 168, 236, 239, 278, 332, 332, 334, 334, 334, 334, 334, 335, 335, 336, 336, 338, 338, 339, 339, 339, 339, 362, 364, 397, 397, 419, 421, 428], "ζ = 3/4*": [10, 10, 22, 29, 29, 47, 47, 62, 62, 66, 73, 73, 82, 82, 88, 88, 91, 91, 108, 149, 187, 222, 252, 274, 332, 332, 334, 334, 334, 334, 335, 335, 336, 336, 337, 338, 338, 339, 339, 339, 339, 353, 372, 390, 404, 416, 424, 428], "ζ = 3/2": [19, 19, 20, 20, 44, 44, 54, 54, 54, 54, 78, 78, 79, 79, 89, 89, 90, 90, 128, 129, 204, 205, 264, 266, 332, 332, 334, 334, 334, 334, 335, 335, 336, 336, 338, 338, 339, 339, 339, 339, 343, 345, 381, 382, 410, 411, 425, 427]}}, "density_of_states": {"bin_width_cm-1": 25, "percent_of_modes": [0, 1, 2, 8, 10, 8, 5, 3, 2, 4, 6, 1, 6, 34, 6, 3, 2, 0]}, "mean_frequency_cm-1": 249, "mean_frequency_by_element_cm-1": {"Mg": 261, "S": 237}, "debye_temperature_of_the_mean_frequency_K": 477, "widest_gap_cm-1": 15, "branch_groups": [{"branches": 24, "range_cm-1": [0, 288], "kinetic_energy_percent": {"S": 59, "Mg": 41}}, {"branches": 24, "range_cm-1": [303, 435], "kinetic_energy_percent": {"Mg": 59, "S": 41}}], "zero_point_energy_meV_per_atom": 46.3, "vibrational_free_energy_meV_per_atom": {"50 K": 46, "100 K": 44, "200 K": 32, "298 K": 10, "600 K": -96, "1000 K": -296}, "vibrational_entropy_J_per_K_mol_atoms": {"50 K": 1.8, "100 K": 6.6, "200 K": 16.9, "298 K": 25.1, "600 K": 41.3, "1000 K": 53.8}, "isochoric_heat_capacity_J_per_K_mol_atoms": {"50 K": 4.0, "100 K": 10.6, "200 K": 18.8, "298 K": 21.8, "600 K": 24.1, "1000 K": 24.6}, "isochoric_specific_heat_at_298_K_J_per_g_K": 0.774, "mean_on_site_force_constant_N_per_m": {"Mg": 113, "S": 126}, "rms_displacement_along_one_axis_at_298_K_Å": {"Mg": 0.111, "S": 0.105}, "rms_displacement_along_one_axis_at_0_K_Å": {"Mg": 0.06, "S": 0.054}, "rms_displacement_by_axis_at_298_K_Å": {"Mg": {"c": 0.115, "perpendicular to c": 0.11}, "S": {"c": 0.107, "perpendicular to c": 0.105}}}, "measured": ["Measured on MgS (Fm-3m): heat capacity 45.6 J/(mol K) (298 K).", "Measured on MgS (Fm-3m): highest zone-centre phonon 240 cm⁻¹ (infrared spectroscopy).", "Measured on MgS (Fm-3m): standard entropy 50.33 J/(mol K) (298.15 K).", "Measured on MgS (cubic, Fm-3m): standard entropy 25.1 J/(K·mol of atoms) (298 K).", "Measured on MgS (Fm-3m): standard entropy 50.4 J/(mol K) (298 K).", "Measured on MgS (NaCl type, Fm-3m): zone-centre LO phonon 430 cm⁻¹."], "ground_state": {"method": "r²SCAN", "program": "dft", "energy_above_hull_meV_per_atom": 25, "magnetic_order": "none"}, "notes_on_the_results": {"notes": ["For the interpolation, each force constant, apart from the dipoles' part, which is summed by Ewald's method, is shared among its pair's periodic images, with weights that fall as the seventh power of their distance, and the shares are then adjusted to meet Born and Huang's conditions of rotational invariance and zero stress. That leaves the modes at the superlattice's own wavevectors as they were calculated.", "The zone's boundary is listed only where a wave doubles the cell. The softest mode there has 57% of its kinetic energy on S and 43% on Mg, and moves the atoms mostly perpendicular to c.", "The dispersion's lines are in the reciprocal axes of the conventional cell, and run from Γ up to the wave that doubles the primitive cell. A point with * is interpolated, which is least sure for the lowest branches, and can make a real mode imaginary, or an imaginary one real. At ζ = 0 the longitudinal modes have their shift for that direction. On a superlattice under 10 Å across, a low mode with * can be off by half or more, as one was in our test of HfVGe.", "The remaining notes are on the crystal's structure and ground state.", "The crystal lies 25 meV per atom above another structure of this formula, a measured one (COD 9008672) in space group Fm-3m."]}, "run_times": {"this_property": ["r²SCAN single point (16 atoms, 128 k-points): 34 s on 4 vCPUs (Intel Xeon).", "r²SCAN single point, 112 runs: from 7 s (16 atoms, 128 k-points) to 82 s (32 atoms, 64 k-points) on 16 vCPUs, summing to 63 min.", "r²SCAN DFPT permittivity and Born charges with their ground state (16 atoms, 49 k-points, further k-points of its own for the field's response): 40 s on 16 vCPUs (Intel Xeon).", "phonopy, phonon spectrum and thermal properties from given force constants (16 atoms): 8 s on 4 vCPUs (Intel Xeon).", "phonopy, phonon spectrum and thermal properties from given force constants (16 atoms): 31 s on 1 vCPU (Intel Xeon).", "phonopy, phonon density of states from given force constants (16 atoms): 9 s on 1 vCPU (Intel Xeon).", "phonopy, phonon dispersion from given force constants (16 atoms): 1 s on 1 vCPU (Intel Xeon).", "Together these used 17 vCPU-hours."]}}